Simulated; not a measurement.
{"formula": "Hf5VRh4", "space_group": "P4/mmm", "property": "relaxed structure and formation energy", "method": {"name": "r²SCAN", "program": "dft", "known_error": "On magnetic metals in our tests, it missed measured formation enthalpies by 0.08 eV per atom and volumes by 2% on average. Its competing phases and elements may have used any of our builds. Put on one zero, their energies agreed within 0.13 meV per atom in nine of ten, but about one magnetic run in fifty ended in another state."}, "notes": ["A learned potential took the relaxation's first steps, and DFT finished it. No distortion of lower symmetry was looked for, except any that an order of spins or orbitals brings, so the crystal may be unstable against one.", "The values with spin–orbit coupling rest on a further run, with no atom moved and the spins started along c. All the others leave it out.", "The hull is built from a list of measured and predicted phases of these elements, in the same method. Most of those were relaxed by a learned potential and then loosely by DFT, which in a few left the potential's cell as it was.", "In our tests the cohesive energies of 22 transition metals missed by 0.4 eV per atom on average, and a compound carries its elements' errors in proportion.", "The states at the Fermi level are averaged over about 0.1 eV.", "A label such as Hf1 counts that element's sites, in the structure's order.", "The formation energy is relative to hcp Hf, bcc V and fcc Rh.", "Our list of phases has no other structure of this formula, so none was compared.", "r²SCAN can give a metal moments that are too large, or that the real one lacks, and can choose the wrong order."], "caution": "Some of these results are doubtful; see the notes after them.", "values": {"formation_energy_eV_per_atom": -0.736, "energy_above_hull_meV_per_atom": 34, "cohesive_energy_eV_per_atom": 6.56, "band_gap_eV": 0.0, "states_at_fermi_level_per_eV_per_atom": 0.71, "unenhanced_sommerfeld_coefficient_mJ_per_K2_per_mol_of_atoms": 1.67, "density_g_per_cm3": 12.95, "volume_Å3_per_atom": 17.37, "magnetic_order": "antiferromagnetic", "kind_of_order_is_decided_in_this_method": true, "net_moment_μB_per_formula_unit": 0.0, "formation_energy_with_spin_orbit_eV_per_atom": -0.744, "band_gap_with_spin_orbit_eV": 0.0, "states_at_fermi_level_with_spin_orbit_per_eV_per_atom": 0.72, "dimensions_of_bonding": 3, "is_polar": false, "nearest_neighbours_Å": {"Hf–Rh": 2.79, "Hf–V": 2.85}, "neighbours": {"Hf1": "8 Rh at 2.81 Å and 6 Hf (2 at 3.15 and 4 at 3.31 Å)", "Hf2": "8 Rh (4 at 2.79 and 4 at 2.83 Å) and 6 Hf (1 at 3.15, 1 at 3.16 and 4 at 3.31 Å)", "Hf3": "4 V at 2.85 Å, 4 Rh at 2.86 Å and 6 Hf (1 at 3.16, 1 at 3.26 and 4 at 3.31 Å)", "V": "8 Hf at 2.85 Å, 2 Rh at 3.28 Å and 4 V at 3.31 Å", "Rh1": "8 Hf (4 at 2.81 and 4 at 2.83 Å) and 6 Rh (1 at 3.10, 1 at 3.12 and 4 at 3.31 Å)", "Rh2": "8 Hf (4 at 2.79 and 4 at 2.86 Å), 5 Rh (1 at 3.10 and 4 at 3.31 Å) and 1 V at 3.28 Å"}, "lowest_mixture_of_other_formulas": [{"formula": "HfRh", "space_group": "Cmcm", "share_of_atoms": 0.6, "formation_energy_eV_per_atom": -0.946, "structure_is_by_analogy": true}, {"formula": "Hf2Rh", "space_group": "Fd-3m", "share_of_atoms": 0.2, "formation_energy_eV_per_atom": -0.639, "structure_is_from": "the Materials Project"}, {"formula": "Hf2V3Rh", "space_group": "R-3m", "share_of_atoms": 0.2, "formation_energy_eV_per_atom": -0.376, "structure_is_from": "Alexandria"}], "energy_above_that_mixture_meV_per_atom": 34}, "structure": {"cell": {"a": 3.308, "c": 15.878}, "sites": [["Hf", "1a", 0, 0, 0], ["Hf", "2g", 0, 0, 0.1983], ["Hf", "2g", 0, 0, 0.3975], ["V", "1d", 0.5, 0.5, 0.5], ["Rh", "2h", 0.5, 0.5, 0.0982], ["Rh", "2h", 0.5, 0.5, 0.2937]], "relaxed_in": "r²SCAN", "before_relaxation": {"source": "a calculated one from the Alexandria database", "space_group": "P4/mmm", "cell": {"a": 3.295, "c": 16.097}, "sites": [["Hf", "1a", 0, 0, 0], ["Hf", "2g", 0, 0, 0.1994], ["Hf", "2g", 0, 0, 0.3994], ["V", "1d", 0.5, 0.5, 0.5], ["Rh", "2h", 0.5, 0.5, 0.099], ["Rh", "2h", 0.5, 0.5, 0.2938]]}}, "notes_on_the_results": {"notes": ["In its magnetic order, a distortion shifts atoms by up to 0.03 Å, which is averaged out in the structure that is given."]}, "run_times": {"relaxation_and_ground_state": ["The learned potential PET-OMat, first guess at the structure, which DFT may not use (10 atoms): 7 s on 4 vCPUs (AMD EPYC).", "r²SCAN single point, 5 runs (10 atoms): from 8 s (50 k-points, spin-polarised) to 32 s (484 k-points, spin-polarised) on 4 vCPUs (AMD EPYC), summing to 80 s.", "r²SCAN single point, 13 runs (spin-polarised): from 21 s (20 atoms, 144 k-points, light settings) to 3.4 min (40 atoms, 128 k-points) on 16 vCPUs, summing to 14 min.", "r²SCAN relaxation, 6 runs (spin-polarised): from 19 s (10 atoms, 256 k-points, 5 steps) to 3.8 min (40 atoms, 56 k-points, 5 steps) on 16 vCPUs, summing to 9.0 min.", "r²SCAN single point with band energies (40 atoms, 128 k-points, bands at 83 k-points, spin-polarised): 7.5 min on 16 vCPUs (Intel Xeon).", "r²SCAN single point with density of states (40 atoms, 30 k-points, 240-point k-mesh for the density of states, spin-polarised): 2.0 min on 16 vCPUs (Intel Xeon).", "r²SCAN+SOC single point with density of states (40 atoms, 30 k-points, 240-point k-mesh for the density of states): 15 min on 16 vCPUs (Intel Xeon).", "Together these used 13 vCPU-hours."]}}